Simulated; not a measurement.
{"material": "amorphous SiO₂/largely crystalline HfO₂ with an oxide layer of 75% Zr and 25% Sc", "family": "dipole layers between amorphous silica and largely crystalline hafnia", "design": {"dopant": "Zr", "codopant": "Sc", "share": 25}, "added_cations_1e14_per_cm2": {"Sc": 1.81, "Zr": 5.44}, "method": "Learned potentials made this structure. NEP89 quenched the two films, and PET-MAD relaxed them, and then, with every mass set to 25 u, melted the middle of the stack at 5000 K, held it at 3200 K for 4.5 ps, cooled it to 1400 K in 9 ps and then to 100 K, and relaxed it. r²SCAN at 500 eV (PAW, Γ point, dipole correction) then relaxed it for up to 12 steps, towards 0.12 eV/Å. Atoms tagged 0 stayed where the potentials put them, and those tagged 2 moved as one body. The undoped stacks' and crystalline oxides' values were calculated beforehand in the DFT code, with the same PAW files. A threshold shift is the vacuum step of a blank, which is the same stack with a layer of HfO₂, less this stack's.", "check_against_measurements": "This method missed its check: for six elements, differences between mean shifts were 0.32 V off, where 0.25 was allowed and predicting no change gives 0.44. That supports a large change's direction, and not its size. The other quantities are unchecked. Measured with Sc alone, in other stacks: −0.05 V for a whole film of its oxide, with fixed charge taken out (Adachi et al., ECS Transactions 11(4), 157, 2007). No measured shift was compared for Zr.", "limits": "There is no silicon channel, gate metal or fixed charge, and the layer was put at the interface by hand. The potentials have no explicit long-range electrostatics. PET-MAD's energies favour large dipoles more than r²SCAN's do, so it probably exaggerates differences between layers. The slab's free faces can set its gap. The melt's height is fixed by an assumed volume for each oxide, which the added thickness mostly repeats.", "note": "This is one small glass. Its step scatters from glass to glass by 0.6 to 1.2 V, depending on the layer, so only the mean of many is a prediction. A state's shares are as the DFT code divides it among the atoms, and another division would give other shares.", "zero_of_the_shifts": "The blank only adds HfO₂ to HfO₂, which should shift nothing, yet its vacuum step lies 0.26 ± 0.05 V from that of the stack with no layer, for an unknown cause. So the zero of these shifts is unsure by about that much, and those from the blank were mostly more negative than the measured ones. This layer's mean shift is negative from the blank and positive from the stack with no layer, so the calculation doesn't show which way it moves a threshold.", "threshold_shift_of_all_cells_V": {"mean": -0.095, "standard_error": 0.066, "cells": 127, "mean_from_the_stack_with_no_layer": 0.167}, "r2SCAN": {"vacuum_step_hafnia_less_silica_eV": -1.389, "slab_gap_eV": 3.825, "highest_filled_state_shares": {"O": 0.95, "Si": 0.01, "Hf": 0.03, "Sc": 0.01, "Zr": 0.01}, "lowest_empty_state_shares": {"O": 0.37, "Si": 0.0, "Hf": 0.13, "Sc": 0.0, "Zr": 0.5}, "threshold_shift_V": -0.131, "largest_force_left_eV_per_angstrom": 0.083, "dopants": {"Sc": {"effective_coordination_number": 5.06, "oxygen_bond_angstrom": 2.083, "share_of_its_oxygens_on_Si": 0.36, "share_of_its_oxygens_on_Hf": 0.55}, "Zr": {"effective_coordination_number": 4.82, "oxygen_bond_angstrom": 2.066, "share_of_its_oxygens_on_Si": 0.26, "share_of_its_oxygens_on_Hf": 0.57}}, "Si_O_Si_bridges": 42, "oxygens_on_one_Si": 12, "O_O_bonds": 0}, "structure_from_the_learned_potentials": {"cell_angstrom": [10.5, 10.5, 29.0], "elements": "O Si O Si O O O Si O O Si Si O O Si Si O Si O Si O O O O O O Si O O Si Si O Si O O O O O O O O O Si O Si Si Si Si O O O O O O O O Si Si O O O O Si Si O O Si O O O O Si O O Hf O Hf O O O O O O O Hf Hf O Hf O O O O O O O O O O O Hf O Hf O O O Hf Hf O Hf O Hf O O O O Hf O O O O O Hf Hf Hf O Hf O Hf O O O O O Hf Hf O Hf Hf Hf O Hf O Hf O O O O Sc O O Zr O O Zr O O Zr O Zr O Zr O O Sc O Zr O", "tags": "10011010111001110001011000111001110010000001100101111000100010110011111012112111111111122212211122222221211122212221212122211111222121122221112211111111111111111111111", "positions_angstrom": [[9.119, 1.861, 11.347], [8.084, 5.656, 6.569], [2.458, 1.23, 7.765], [8.031, 3.929, 19.343], [4.027, 6.257, 9.945], [4.621, 7.228, 5.474], [2.468, 3.229, 9.766], [8.967, 0.831, 7.153], [6.218, 6.15, 12.091], [6.304, 8.254, 10.628], [2.913, 3.585, 11.251], [7.81, 8.662, 6.77], [7.625, 8.585, 8.403], [8.365, 6.607, 10.545], [3.017, 6.528, 11.206], [6.745, 9.36, 9.547], [8.011, 5.58, 8.197], [2.859, 3.557, 5.736], [8.404, 7.239, 6.242], [7.739, 9.087, 13.722], [5.014, 1.647, 7.211], [2.861, 6.327, 15.038], [9.222, 4.075, 12.813], [6.356, 9.006, 6.138], [0.539, 3.223, 7.933], [4.599, 8.04, 7.937], [5.827, 2.687, 11.246], [9.419, 4.281, 10.139], [8.097, 7.87, 12.699], [5.016, 5.669, 5.888], [3.93, 6.607, 8.363], [7.439, 0.014, 10.49], [1.214, 7.403, 9.155], [2.481, 5.061, 11.803], [9.648, 1.973, 6.204], [4.716, 5.544, 7.466], [1.3, 0.8, 10.338], [10.43, 6.488, 8.921], [6.643, 5.344, 5.804], [5.637, 10.237, 8.727], [2.336, 6.854, 8.121], [2.965, 3.714, 7.347], [6.07, 1.26, 8.358], [7.158, 3.587, 11.259], [7.223, 7.205, 11.485], [10.417, 3.417, 6.414], [4.815, 8.59, 6.408], [1.961, 0.92, 11.846], [9.85, 0.458, 8.447], [9.815, 9.816, 10.848], [2.125, 2.56, 12.217], [5.76, 1.85, 12.684], [1.703, 7.271, 10.694], [3.967, 4.629, 5.141], [7.546, 1.38, 7.711], [0.984, 8.976, 9.013], [8.7, 0.298, 11.487], [3.644, 0.997, 6.623], [3.87, 9.921, 6.193], [9.304, 4.615, 6.184], [4.523, 3.662, 11.37], [1.226, 3.705, 5.432], [9.077, 5.717, 9.428], [8.76, 3.455, 11.387], [8.76, 9.914, 6.365], [3.258, 1.998, 5.376], [0.26, 10.281, 9.613], [6.15, 9.229, 13.83], [5.789, 2.09, 9.73], [8.103, 6.154, 15.735], [0.994, 0.386, 13.03], [2.073, 2.758, 8.299], [1.309, 5.29, 19.265], [3.27, 9.015, 22.037], [10.387, 1.26, 19.722], [8.498, 7.66, 20.214], [1.517, 7.901, 22.323], [1.503, 7.698, 20.175], [4.788, 8.921, 16.407], [3.11, 7.121, 17.628], [6.556, 4.638, 19.72], [10.464, 2.495, 18.042], [3.091, 9.567, 14.245], [3.941, 4.064, 14.19], [3.199, 0.972, 19.809], [3.076, 6.607, 19.574], [3.396, 2.117, 18.107], [10.268, 10.488, 23.426], [8.517, 4.086, 23.852], [5.016, 4.085, 23.859], [3.815, 4.771, 18.779], [8.519, 1.28, 23.801], [1.52, 9.34, 23.85], [4.687, 10.334, 19.012], [10.153, 7.32, 17.698], [1.617, 2.546, 20.167], [10.267, 9.016, 22.036], [8.516, 9.338, 23.852], [5.017, 6.528, 23.802], [3.269, 5.235, 23.428], [10.265, 1.238, 21.841], [3.27, 10.485, 23.428], [1.515, 6.529, 23.795], [1.428, 0.072, 19.569], [1.514, 1.281, 23.798], [10.254, 6.712, 19.584], [5.295, 3.416, 18.585], [7.81, 2.72, 15.414], [6.768, 10.486, 23.428], [3.27, 3.766, 22.037], [8.516, 2.65, 22.326], [6.959, 8.51, 18.311], [6.764, 3.766, 22.038], [3.269, 1.239, 21.846], [5.018, 9.336, 23.855], [1.731, 3.566, 18.347], [6.762, 6.489, 21.846], [2.452, 10.31, 16.615], [6.765, 9.017, 22.036], [6.576, 0.697, 17.365], [10.267, 6.488, 21.842], [8.516, 7.901, 22.326], [6.766, 5.234, 23.43], [1.14, 0.329, 15.004], [4.942, 7.452, 20.148], [6.777, 10.247, 19.076], [7.452, 3.108, 18.07], [2.827, 8.291, 15.68], [1.52, 4.087, 23.852], [3.269, 6.489, 21.844], [5.021, 1.279, 23.804], [9.864, 0.607, 15.909], [8.519, 6.527, 23.796], [4.13, 5.59, 16.638], [6.717, 6.745, 19.541], [10.269, 3.764, 22.036], [5.018, 7.898, 22.327], [1.519, 2.65, 22.324], [10.269, 5.235, 23.425], [8.718, 0.428, 18.862], [4.367, 0.256, 16.876], [2.338, 4.376, 16.61], [5.017, 2.648, 22.328], [6.766, 1.24, 21.844], [1.432, 2.368, 15.037], [8.31, 8.659, 15.214], [8.897, 5.252, 19.141], [4.635, 10.433, 13.322], [0.022, 5.33, 14.999], [8.402, 10.427, 13.043], [4.845, 5.842, 13.453], [5.145, 3.7, 16.561], [5.877, 6.273, 17.71], [8.574, 1.562, 16.961], [5.327, 6.573, 15.227], [6.569, 4.52, 13.969], [9.877, 7.23, 15.799], [8.728, 2.793, 20.25], [5.632, 2.892, 14.664], [3.448, 0.337, 11.802], [8.467, 4.496, 14.612], [4.92, 2.324, 20.191], [4.758, 1.114, 15.116], [6.566, 7.69, 16.32], [3.746, 7.204, 12.441], [1.828, 4.223, 14.682], [0.83, 8.59, 15.318]]}, "structure_after_r2SCAN": {"cell_angstrom": [10.5, 10.5, 29.0], "elements": "O Si O Si O O O Si O O Si Si O O Si Si O Si O Si O O O O O O Si O O Si Si O Si O O O O O O O O O Si O Si Si Si Si O O O O O O O O Si Si O O O O Si Si O O Si O O O O Si O O Hf O Hf O O O O O O O Hf Hf O Hf O O O O O O O O O O O Hf O Hf O O O Hf Hf O Hf O Hf O O O O Hf O O O O O Hf Hf Hf O Hf O Hf O O O O O Hf Hf O Hf Hf Hf O Hf O Hf O O O O Sc O O Zr O O Zr O O Zr O Zr O Zr O O Sc O Zr O", "tags": "10011010111001110001011000111001110010000001100101111000100010110011111012112111111111122212211122222221211122212221212122211111222121122221112211111111111111111111111", "positions_angstrom": [[9.148, 1.794, 11.287], [8.084, 5.656, 6.569], [2.458, 1.23, 7.765], [8.134, 3.605, 19.147], [4.038, 6.236, 9.934], [4.621, 7.228, 5.474], [2.5, 3.25, 9.76], [8.967, 0.831, 7.153], [6.263, 6.044, 12.021], [6.287, 8.201, 10.594], [2.956, 3.576, 11.245], [7.81, 8.662, 6.77], [7.625, 8.585, 8.403], [8.393, 6.566, 10.526], [3.062, 6.55, 11.208], [6.733, 9.338, 9.543], [8.011, 5.58, 8.197], [2.859, 3.557, 5.736], [8.404, 7.239, 6.242], [7.771, 9.005, 13.672], [5.014, 1.647, 7.211], [2.896, 6.062, 14.851], [9.315, 3.991, 12.708], [6.356, 9.006, 6.138], [0.539, 3.223, 7.933], [4.599, 8.04, 7.937], [5.867, 2.624, 11.218], [9.438, 4.23, 10.06], [8.115, 7.819, 12.622], [5.016, 5.669, 5.888], [3.93, 6.607, 8.363], [7.428, -0.032, 10.51], [1.216, 7.401, 9.159], [2.6, 5.059, 11.845], [9.648, 1.973, 6.204], [4.716, 5.544, 7.466], [1.274, 0.845, 10.284], [10.43, 6.488, 8.921], [6.643, 5.344, 5.804], [5.637, 10.237, 8.727], [2.336, 6.854, 8.121], [2.965, 3.714, 7.347], [6.07, 1.26, 8.358], [7.198, 3.519, 11.202], [7.223, 7.15, 11.437], [10.417, 3.417, 6.414], [4.815, 8.59, 6.408], [1.956, 0.93, 11.78], [9.85, 0.458, 8.447], [9.827, 9.771, 10.824], [2.098, 2.583, 12.203], [5.824, 1.703, 12.577], [1.721, 7.243, 10.698], [3.967, 4.629, 5.141], [7.546, 1.38, 7.711], [0.984, 8.976, 9.013], [8.714, 0.242, 11.477], [3.644, 0.997, 6.623], [3.87, 9.921, 6.193], [9.304, 4.615, 6.184], [4.568, 3.618, 11.414], [1.226, 3.705, 5.432], [9.093, 5.69, 9.407], [8.8, 3.386, 11.302], [8.76, 9.914, 6.365], [3.258, 1.998, 5.376], [0.255, 10.279, 9.6], [6.188, 9.164, 13.752], [5.757, 2.092, 9.701], [8.152, 5.968, 15.57], [1.016, 0.305, 12.92], [2.073, 2.758, 8.299], [1.413, 4.959, 19.072], [3.379, 8.639, 21.836], [10.485, 0.928, 19.509], [8.611, 7.306, 20.016], [1.626, 7.525, 22.122], [1.608, 7.355, 19.987], [4.845, 8.652, 16.218], [3.212, 6.818, 17.433], [6.669, 4.319, 19.538], [10.571, 2.178, 17.853], [3.087, 9.41, 14.098], [4.006, 3.842, 14.163], [3.284, 0.633, 19.611], [3.184, 6.282, 19.367], [3.502, 1.798, 17.913], [10.377, 10.112, 23.224], [8.626, 3.71, 23.65], [5.125, 3.709, 23.658], [3.917, 4.455, 18.612], [8.628, 0.904, 23.599], [1.629, 8.964, 23.648], [4.784, 10.022, 18.818], [10.257, 7.048, 17.523], [1.73, 2.2, 19.974], [10.376, 8.64, 21.835], [8.626, 8.962, 23.65], [5.126, 6.152, 23.601], [3.378, 4.859, 23.226], [10.374, 0.862, 21.64], [3.379, 10.109, 23.227], [1.624, 6.154, 23.593], [1.518, -0.259, 19.353], [1.623, 0.905, 23.597], [10.365, 6.378, 19.38], [5.39, 3.103, 18.429], [7.881, 2.472, 15.25], [6.877, 10.11, 23.227], [3.379, 3.39, 21.836], [8.625, 2.274, 22.124], [7.055, 8.208, 18.135], [6.873, 3.391, 21.837], [3.378, 0.863, 21.644], [5.127, 8.96, 23.654], [1.83, 3.238, 18.151], [6.871, 6.113, 21.645], [2.532, 10.01, 16.496], [6.874, 8.641, 21.834], [6.664, 0.37, 17.151], [10.376, 6.112, 21.64], [8.625, 7.525, 22.124], [6.875, 4.859, 23.228], [1.238, 0.08, 14.88], [5.049, 7.114, 19.962], [6.865, 9.945, 18.882], [7.536, 2.773, 17.895], [2.911, 8.02, 15.487], [1.63, 3.712, 23.65], [3.378, 6.113, 21.643], [5.13, 0.903, 23.603], [9.948, 0.307, 15.753], [8.628, 6.151, 23.594], [4.203, 5.274, 16.437], [6.82, 6.419, 19.334], [10.378, 3.388, 21.835], [5.127, 7.523, 22.125], [1.628, 2.274, 22.123], [10.378, 4.86, 23.223], [8.802, 0.115, 18.676], [4.436, -0.012, 16.699], [2.409, 4.121, 16.459], [5.126, 2.272, 22.127], [6.875, 0.865, 21.643], [1.512, 2.117, 14.965], [8.333, 8.495, 15.136], [9.013, 4.91, 18.904], [4.63, 10.272, 13.174], [0.071, 5.092, 14.9], [8.45, 10.362, 13.035], [4.843, 5.603, 13.292], [5.251, 3.416, 16.432], [5.957, 5.975, 17.519], [8.634, 1.244, 16.768], [5.354, 6.338, 15.046], [6.613, 4.307, 13.849], [9.947, 7.025, 15.633], [8.827, 2.467, 20.056], [5.735, 2.648, 14.564], [3.458, 0.408, 11.698], [8.509, 4.296, 14.5], [5.022, 1.97, 20.007], [4.776, 0.903, 14.957], [6.606, 7.447, 16.155], [3.85, 7.191, 12.42], [1.861, 3.97, 14.529], [0.908, 8.347, 15.147]]}, "run_times": ["melt and quench of 2 cells with the learned potential PET-MAD, 64 runs (167 atoms): 2,352 to 5,204 s each on 4 vCPUs (AMD EPYC, Intel Xeon).", "r²SCAN relaxation, 128 runs (167 atoms): 99 to 1,208 s each on 16 vCPUs (AMD EPYC, Intel Xeon).", "HSE06 single point, 4 runs (167 atoms): 460 to 646 s each on 16 vCPUs (AMD EPYC)."]}